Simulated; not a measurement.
{"property": "adsorption energy beyond DFT", "adsorbate": "SiMe3Cl", "adsorbate_name": "chlorotrimethylsilane", "adsorbate_formula": "C3H9ClSi", "surface": "Ru(0001), with a quarter layer of O in hcp hollows (2×2)", "series": ["Adsorption of trimethylsilyl compounds, Me3SiX, on Ru(0001), with a quarter layer of O in hcp hollows (2×2), changing the group X", "Adsorption of the methylchlorosilanes on Ru(0001), with a quarter layer of O in hcp hollows (2×2), changing the number of Cl", "Adsorption of SiMe3Cl on metals with adsorbed O, changing the metal, with its usual cover of O", "Adsorption of SiMe3Cl on the metals, nitrides and oxides that meet in selective deposition, changing the surface", "Adsorption of SiMe3Cl on Ru(0001), changing how the surface is ended"], "definition": "The energy of the slab with one adsorbate, less those of the relaxed clean slab and the free adsorbate, so that a negative one means binding. It has no zero-point, thermal or spin–orbit term.", "slab": "The slab was cut from the bulk crystal, with 4 atomic layers. The lowest 2 are held at the bulk's places. Its cell has 64 Ru and 4 O, and one adsorbate on one side, which is 0.99 per nm².", "structures": "A value beyond DFT is from single points on r²SCAN+rVV10's lattice and structures, and not at its own minimum. The structure with the adsorbate is the lowest found in which it stays whole, from poses that learned potentials proposed. Its Cl is bonded to 1 Ru of the surface.", "methods": {"RPA": "Exact exchange and the RPA's correlation on PBEsol's orbitals, with PAW, cutoffs of 570 eV for the orbitals and 200 eV for the response, and the DFT code's own corrections for that cutoff and for the mesh. It takes the whole slab, without spin, in a cell 26 Å high, with a shifted 2×2 mesh, and the free adsorbate in a box. The slab has Fermi–Dirac smearing of 0.1 eV.", "the functionals": "Plane-wave PAW DFT, with a dipole correction and Gaussian smearing of 0.2 eV, extrapolated to none. r²SCAN+rVV10 relaxed the slabs at a cutoff of 570 eV with a shifted 2×2 mesh, and their energies are single points with a shifted 3×3 mesh. rev-vdW-DF2 and vdW-DF2 each relaxed the lowest structure and its references again, with no search of its own (so a looser form may be lower in it) and with the slab scaled to its own lattice, at 510 eV (570 for vdW-DF2). The free adsorbate is in a box, at Γ with 0.01 eV of smearing, relaxed from a conformer that the learned potential OrbMol chose. The DFT code's cutoffs are the middle of a smooth edge, and its single points have its search for lower electronic states. The slab's runs have no spin."}, "known_errors": {"beyond DFT": "This sort of face and adsorbate is unchecked against measurements. Against 16 measured energies of NH₃ and small organic molecules on Cu, Ag, Au and Pt, RPA erred by 0.12 eV (18%) on average, and missed our marks for changes between like cases; r²SCAN+rVV10 erred by 0.22 eV (31%) in the same cases. In tests of convergence alone, a finer mesh or a higher response cutoff moved the RPA by 0.01 eV (1%) on average.", "the functionals": "This sort of face wasn't checked against measurements. On others r²SCAN+rVV10 mostly bound small adsorbates too strongly, with mean errors of 23% for atoms, radicals and CO on bare metals, 31% for other molecules there and 41% on bare conducting compounds. Against the RPA on its own structures, on Cu, Ru, Mo and TiN, r²SCAN+rVV10 bound molecules more strongly by 0.42 eV on average (44%, in 38 cases), and atoms and radicals by 0.45 eV (12%, in 17). rev-vdW-DF2 did so by 21% and 13%. In 70 random cases, two searches that were at least as thorough as this one differed by over 0.05 eV in five (by up to 1.2 eV, or about 50%), and in a sixth only one of them found a minimum with the molecule whole. So a lower structure is missed in a few per cent or more. In 25 cases, 1.3 to 2 times the area moved the energy by 0.02 eV on average (1%), and 0.19 at most. On ten metallic faces two more held layers moved CO's and O's energies by 0.06 eV on average (2%), and by 0.13 at most."}, "notes": ["In r²SCAN+rVV10 the search also met a lower product of a reaction, so the whole adsorbate is at best metastable."], "adsorption_energy_eV": {"RPA": -0.75, "r²SCAN+rVV10": -1.0, "rev-vdW-DF2": -0.83, "vdW-DF2": -0.65}, "agreement": "All the methods agree on the sign.", "structure": {"about": "In Å, from the slab's nearest atom, with z along the outward normal.", "cell_ang": [[10.788, 0.0, 0.0], [-5.394, 9.343, 0.0], [0.0, 0.0, 28.0]], "adsorbate": ["Si -1.61 0.91 2.88", "C 0.02 1.77 2.74", "H 0.62 1.56 3.63", "H 0.59 1.44 1.87", "H -0.11 2.86 2.68", "C -1.55 -0.93 2.71", "H -1.10 -1.36 3.62", "H -2.56 -1.35 2.61", "H -0.95 -1.25 1.86", "C -2.53 1.43 4.40", "H -3.53 0.99 4.43", "H -1.99 1.11 5.29", "H -2.64 2.52 4.45", "Cl -2.91 1.68 1.35"], "nearest_atoms_of_the_slab": ["O 0.00 0.00 0.00", "Ru -2.69 1.55 -1.18", "Ru -1.42 -0.83 -1.14", "Ru 0.01 1.65 -1.14", "O -2.69 4.67 0.00", "O -5.39 0.00 0.00", "Ru -4.13 3.86 -1.14", "Ru -5.41 1.64 -1.14", "Ru -1.26 3.86 -1.13", "Ru -3.97 -0.84 -1.13", "Ru 0.00 -3.11 -1.23", "Ru 2.69 1.56 -1.23", "Ru 1.43 -0.83 -1.13", "Ru -2.70 -3.03 -1.13"]}, "run_times": ["the RPA on PBEsol's orbitals, in the DFT code, 2 runs (68 to 82 atoms): 215 to 229 s each on one H200.", "the RPA on PBEsol's orbitals, for the free adsorbate, in the DFT code (14 atoms): 30 s on one H200."]}